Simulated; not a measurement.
{"formula": "YCuSi2", "space_group": "P2_1/m", "property": "electric field gradients and quadrupole couplings", "method": {"name": "r²SCAN", "program": "dft", "known_error": "In our tests on 74 crystals, 83 quadrupole couplings of various elements lay typically 10% from the measured ones, and within 25% four times in five, though small ones can be far off."}, "notes": ["The gradients are for atoms at rest. Vzz is the tensor's principal value of largest size. A coupling is the size of eQVzz/h, for the isotope's tabulated quadrupole moment Q (Stone, IAEA, INDC(NDS)-0833, 2021). A site's number counts its element's sites in the structure's order."], "caution": "Some of these results are doubtful; see the notes after them.", "structure": {"cell": {"a": 4.055, "b": 3.948, "c": 8.629, "beta": 102.39}, "sites": [["Y", "2e", 0.0916, 0.25, 0.2025], ["Cu", "2e", 0.3543, 0.25, 0.6536], ["Si", "2e", 0.4617, 0.25, 0.9253], ["Si", "2e", 0.7816, 0.25, 0.503]], "relaxed_in": "r²SCAN", "starting_structure": "a calculated one from the Alexandria database"}, "values": {"sites": {"Y": {"Vzz_1e21_V_per_m2": 2.37, "asymmetry": 0.67}, "Cu": {"Vzz_1e21_V_per_m2": 0.97, "asymmetry": 0.55, "Vzz_axis": "along b", "isotope": "63Cu", "quadrupole_coupling_size_MHz": 5.14, "highest_NQR_line_MHz": 2.69}, "Si1": {"Vzz_1e21_V_per_m2": 2.23, "asymmetry": 0.36}, "Si2": {"Vzz_1e21_V_per_m2": -4.15, "asymmetry": 0.13}}}, "ground_state": {"method": "r²SCAN", "program": "dft", "energy_above_hull_meV_per_atom": 50, "magnetic_order": "none"}, "notes_on_the_results": {"notes": ["By Löwdin's projections, Cu's d orbitals hold 9.67 electrons, and dxy + dx²−y² − (dxz + dyz)/2 − dz² is 0.00, with z along the axis of Vzz. These counts move charge from anions to cations, so they compare only between sites with like neighbours, and to about 0.03 electron. A positive imbalance makes Vzz more positive, but uneven p orbitals, which aren't counted, often outweigh it.", "At Y, Si1 and Si2, a coarser mesh of k-points may change the gradient by up to a quarter, or by 0.04 × 10²¹ V/m² where it is small.", "The remaining notes are on the crystal's structure and ground state.", "Another structure of this formula, one from Alexandria in space group Cmcm, lies 12 meV per atom below the crystal."]}, "run_times": {"this_property": ["r²SCAN single point with electric field gradients, 2 runs (8 atoms): 15 s (1,404 k-points) and 24 s (2,992 k-points) on 16 vCPUs (AMD EPYC).", "r²SCAN single point (8 atoms, 700 k-points): 11 s on 16 vCPUs (AMD EPYC).", "Together these used 13 vCPU-minutes."]}}